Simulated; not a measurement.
{"material": "amorphous SiO₂/largely crystalline HfO₂ with an oxide layer of 50% Be and 50% Ga", "family": "dipole layers between amorphous silica and largely crystalline hafnia", "design": {"dopant": "Be", "codopant": "Ga", "share": 50}, "added_cations_1e14_per_cm2": {"Be": 3.63, "Ga": 3.63}, "method": "Learned potentials made this structure. NEP89 quenched the two films, and PET-MAD relaxed them, and then, with every mass set to 25 u, melted the middle of the stack at 5000 K, held it at 3200 K for 4.5 ps, cooled it to 1400 K in 9 ps and then to 100 K, and relaxed it. r²SCAN at 500 eV (PAW, Γ point, dipole correction) then relaxed it for up to 12 steps, towards 0.12 eV/Å. Atoms tagged 0 stayed where the potentials put them, and those tagged 2 moved as one body. The undoped stacks' and crystalline oxides' values were calculated beforehand in the DFT code, with the same PAW files. A threshold shift is the vacuum step of a blank, which is the same stack with a layer of HfO₂, less this stack's.", "check_against_measurements": "This method missed its check: for six elements, differences between mean shifts were 0.32 V off, where 0.25 was allowed and predicting no change gives 0.44. That supports a large change's direction, and not its size. The other quantities are unchecked. No measured shift was compared for Be. No measured shift was compared for Ga.", "limits": "There is no silicon channel, gate metal or fixed charge, and the layer was put at the interface by hand. The potentials have no explicit long-range electrostatics. PET-MAD's energies favour large dipoles more than r²SCAN's do, so it probably exaggerates differences between layers. The slab's free faces can set its gap. The melt's height is fixed by an assumed volume for each oxide, which the added thickness mostly repeats.", "note": "This is one small glass. Its step scatters from glass to glass by 0.6 to 1.2 V, depending on the layer, so only the mean of many is a prediction. A state's shares are as the DFT code divides it among the atoms, and another division would give other shares.", "zero_of_the_shifts": "The blank only adds HfO₂ to HfO₂, which should shift nothing, yet its vacuum step lies 0.26 ± 0.05 V from that of the stack with no layer, for an unknown cause. So the zero of these shifts is unsure by about that much, and those from the blank were mostly more negative than the measured ones.", "threshold_shift_of_all_cells_V": {"mean": 0.03, "standard_error": 0.076, "cells": 126, "mean_from_the_stack_with_no_layer": 0.293}, "r2SCAN": {"vacuum_step_hafnia_less_silica_eV": -1.944, "slab_gap_eV": 4.184, "highest_filled_state_shares": {"O": 0.95, "Si": 0.03, "Hf": 0.0, "Ga": 0.0, "Be": 0.01}, "lowest_empty_state_shares": {"O": 0.55, "Si": 0.03, "Hf": 0.2, "Ga": 0.19, "Be": 0.03}, "threshold_shift_V": 0.654, "largest_force_left_eV_per_angstrom": 0.047, "dopants": {"Be": {"effective_coordination_number": 3.35, "oxygen_bond_angstrom": 1.599, "share_of_its_oxygens_on_Si": 0.43, "share_of_its_oxygens_on_Hf": 0.71}, "Ga": {"effective_coordination_number": 4.03, "oxygen_bond_angstrom": 1.873, "share_of_its_oxygens_on_Si": 0.33, "share_of_its_oxygens_on_Hf": 0.67}}, "Si_O_Si_bridges": 40, "oxygens_on_one_Si": 16, "O_O_bonds": 0}, "structure_from_the_learned_potentials": {"cell_angstrom": [10.5, 10.5, 28.0], "elements": "O O O Si O Si Si Si Si O O O Si O O Si O O Si O Si O O Si O Si O Si O Si O O O O O Si O O Si O Si O O O O O O Si O O O O O O O Si O Si Si Si Si O Si O O O O O Si O O O O Hf O Hf Hf O O O O O O O O O Hf Hf O O O Hf O Hf O O O O Hf O Hf O O O Hf O Hf Hf O O O O Hf Hf Hf O Hf Hf O Hf O O O Hf Hf Hf O O O Hf O Hf O O O O O O O O Hf O O O Ga O O Be Be O Ga Ga O O Be O O Be O O Ga O", "tags": "101001111001011111000011000010001111110101010010000100011110101101010100221221221222211121211122222122112111212212211112111122121221112121111222111111111111111111", "positions_angstrom": [[2.983, 5.254, 10.034], [8.64, 5.703, 7.524], [2.502, 9.898, 9.074], [5.654, 4.928, 6.715], [6.681, 10.021, 8.824], [6.202, 1.017, 9.125], [8.124, 4.298, 18.1], [0.354, 8.161, 11.544], [1.675, 4.831, 9.242], [6.353, 4.644, 8.161], [8.553, 8.902, 7.406], [1.555, 2.563, 12.254], [1.719, 0.686, 8.505], [9.742, 2.019, 11.123], [7.118, 6.24, 11.706], [8.566, 1.081, 10.61], [5.434, 0.651, 10.58], [9.908, 8.186, 17.993], [2.967, 1.622, 5.936], [2.766, 3.223, 5.625], [8.082, 9.222, 8.904], [2.188, 3.916, 7.994], [7.906, 7.79, 9.624], [0.747, 2.552, 10.87], [8.873, 7.211, 5.377], [7.969, 4.474, 8.371], [9.904, 9.843, 5.365], [2.728, 4.519, 6.579], [6.551, 7.862, 14.713], [0.227, 0.651, 5.906], [0.451, 7.987, 6.747], [4.494, 1.259, 5.443], [0.819, 0.886, 14.678], [9.042, 10.226, 9.796], [8.126, 4.55, 9.965], [2.431, 8.339, 9.397], [1.415, 1.584, 9.778], [6.77, 8.836, 11.671], [8.563, 2.838, 5.983], [3.794, 8.174, 13.386], [8.208, 5.837, 5.954], [7.501, 1.854, 9.644], [2.876, 1.287, 7.53], [5.527, 0.024, 13.227], [8.455, 3.114, 7.597], [5.592, 3.574, 5.849], [9.343, 7.58, 11.758], [9.53, 8.482, 6.193], [0.432, 0.506, 7.522], [6.58, 5.996, 5.906], [1.726, 0.815, 5.244], [0.899, 8.203, 10.017], [4.114, 5.325, 6.84], [0.811, 6.047, 8.533], [7.326, 1.817, 5.568], [1.932, 10.451, 15.463], [3.004, 6.24, 15.024], [6.287, 10.412, 11.813], [3.15, 7.34, 12.147], [1.43, 6.865, 7.281], [7.044, 4.671, 11.203], [1.761, 5.754, 6.13], [7.785, 7.624, 11.236], [0.651, 4.022, 10.2], [8.563, 4.352, 5.298], [1.508, 7.258, 12.33], [5.712, 1.647, 7.682], [3.435, 7.937, 10.645], [5.797, 2.002, 6.111], [9.256, 9.015, 15.114], [2.737, 7.598, 7.911], [9.898, 2.016, 5.602], [8.194, 3.11, 20.942], [9.668, 10.109, 22.327], [0.48, 5.417, 16.495], [9.67, 3.11, 22.327], [1.83, 8.359, 21.224], [7.094, 8.602, 18.978], [0.464, 4.858, 22.695], [2.944, 6.609, 20.939], [3.864, 8.657, 15.895], [5.664, 6.611, 20.745], [8.522, 1.361, 22.756], [3.271, 4.86, 22.753], [8.192, 6.613, 20.943], [4.171, 3.887, 17.137], [3.67, 1.865, 17.066], [5.403, 9.414, 14.831], [0.463, 8.36, 22.698], [0.277, 9.627, 12.25], [5.663, 10.11, 20.746], [3.146, 8.673, 17.771], [1.592, 4.8, 19.036], [6.127, 6.812, 18.59], [0.417, 3.109, 20.739], [5.712, 1.359, 22.702], [2.946, 3.11, 20.939], [8.523, 8.362, 22.756], [4.417, 3.108, 22.329], [7.708, 6.862, 17.152], [7.081, 1.361, 21.231], [3.27, 1.36, 22.752], [8.573, 5.369, 14.937], [6.785, 1.098, 18.953], [7.082, 4.86, 21.229], [5.517, 4.326, 10.906], [6.706, 6.099, 15.548], [0.236, 10.066, 18.626], [0.414, 10.108, 20.74], [4.085, 0.202, 18.141], [0.415, 6.61, 20.74], [8.524, 4.862, 22.755], [8.336, 8.788, 16.799], [7.079, 8.361, 21.232], [1.833, 4.858, 21.224], [8.87, 2.796, 18.058], [0.512, 6.551, 18.466], [7.478, 1.436, 17.039], [6.994, 4.927, 19.097], [4.414, 10.109, 22.33], [1.585, 8.503, 19.144], [3.831, 5.802, 12.323], [2.35, 6.8, 17.537], [8.289, 3.48, 14.199], [1.832, 1.36, 21.223], [9.668, 6.61, 22.327], [7.728, 0.675, 11.94], [5.712, 4.859, 22.7], [6.638, 10.015, 16.449], [4.415, 6.608, 22.33], [5.667, 3.109, 20.745], [2.528, 4.974, 16.57], [1.783, 2.931, 17.099], [4.658, 8.26, 18.869], [3.27, 8.36, 22.751], [1.673, 9.01, 14.743], [0.463, 1.36, 22.695], [9.51, 5.059, 18.543], [1.107, 1.358, 19.094], [5.582, 2.06, 16.44], [0.426, 3.2, 18.584], [2.942, 10.11, 20.94], [8.192, 10.111, 20.943], [5.711, 8.36, 22.704], [3.891, 4.965, 13.972], [10.292, 3.701, 14.438], [3.327, 0.764, 15.407], [2.99, 7.856, 14.74], [5.545, 3.67, 16.325], [5.556, 4.516, 14.782], [5.721, 10.048, 18.878], [10.481, 9.642, 13.996], [7.189, 4.085, 16.735], [9.077, 0.089, 17.596], [10.079, 5.038, 15.322], [8.089, 1.826, 15.166], [5.249, 6.302, 16.936], [4.176, 5.01, 10.901], [2.7, 3.706, 14.701], [7.632, 3.744, 12.411], [1.292, 2.685, 14.018], [1.619, 10.159, 17.06]]}, "structure_after_r2SCAN": {"cell_angstrom": [10.5, 10.5, 28.0], "elements": "O O O Si O Si Si Si Si O O O Si O O Si O O Si O Si O O Si O Si O Si O Si O O O O O Si O O Si O Si O O O O O O Si O O O O O O O Si O Si Si Si Si O Si O O O O O Si O O O O Hf O Hf Hf O O O O O O O O O Hf Hf O O O Hf O Hf O O O O Hf O Hf O O O Hf O Hf Hf O O O O Hf Hf Hf O Hf Hf O Hf O O O Hf Hf Hf O O O Hf O Hf O O O O O O O O Hf O O O Ga O O Be Be O Ga Ga O O Be O O Be O O Ga O", "tags": "101001111001011111000011000010001111110101010010000100011110101101010100221221221222211121211122222122112111212212211112111122121221112121111222111111111111111111", "positions_angstrom": [[2.849, 5.286, 10.106], [8.64, 5.703, 7.524], [2.504, 9.905, 9.056], [5.654, 4.928, 6.715], [6.681, 10.021, 8.824], [6.205, 1.023, 9.103], [7.748, 4.628, 18.036], [0.286, 8.304, 11.49], [1.625, 4.817, 9.227], [6.353, 4.644, 8.161], [8.553, 8.902, 7.406], [1.5, 2.718, 12.217], [1.719, 0.686, 8.505], [9.72, 2.01, 11.14], [7.122, 6.298, 11.75], [8.556, 1.074, 10.602], [5.406, 0.7, 10.532], [9.555, 8.53, 17.746], [2.967, 1.622, 5.936], [2.766, 3.223, 5.625], [8.082, 9.222, 8.904], [2.188, 3.916, 7.994], [7.871, 7.81, 9.649], [0.704, 2.568, 10.832], [8.873, 7.211, 5.377], [7.969, 4.474, 8.371], [9.904, 9.843, 5.365], [2.728, 4.519, 6.579], [6.337, 8.205, 14.76], [0.227, 0.651, 5.906], [0.451, 7.987, 6.747], [4.494, 1.259, 5.443], [0.498, 1.141, 14.525], [9.042, 10.223, 9.791], [8.089, 4.603, 9.968], [2.394, 8.355, 9.368], [1.411, 1.566, 9.797], [6.662, 8.876, 11.681], [8.563, 2.838, 5.983], [3.627, 8.417, 13.384], [8.208, 5.837, 5.954], [7.507, 1.853, 9.63], [2.876, 1.287, 7.53], [5.404, 0.194, 13.14], [8.455, 3.114, 7.597], [5.592, 3.574, 5.849], [9.285, 7.729, 11.793], [9.53, 8.482, 6.193], [0.432, 0.506, 7.522], [6.58, 5.996, 5.906], [1.726, 0.815, 5.244], [0.85, 8.237, 9.97], [4.114, 5.325, 6.84], [0.811, 6.047, 8.533], [7.326, 1.817, 5.568], [1.598, 10.705, 15.322], [2.678, 6.487, 14.936], [6.229, 10.472, 11.779], [3.057, 7.518, 12.142], [1.43, 6.865, 7.281], [6.958, 4.769, 11.147], [1.761, 5.754, 6.13], [7.729, 7.702, 11.259], [0.541, 3.992, 10.093], [8.563, 4.352, 5.298], [1.426, 7.438, 12.326], [5.712, 1.647, 7.682], [3.396, 8.015, 10.631], [5.797, 2.002, 6.111], [8.938, 9.358, 14.912], [2.737, 7.598, 7.911], [9.898, 2.016, 5.602], [7.742, 3.482, 20.818], [9.216, 10.481, 22.203], [0.152, 5.698, 16.411], [9.217, 3.482, 22.203], [1.378, 8.731, 21.1], [6.694, 8.962, 18.886], [0.011, 5.23, 22.57], [2.491, 6.981, 20.815], [3.498, 8.923, 15.842], [5.212, 6.983, 20.621], [8.07, 1.733, 22.631], [2.819, 5.232, 22.629], [7.74, 6.985, 20.819], [3.856, 4.201, 17.057], [3.321, 2.194, 16.861], [5.043, 9.66, 14.739], [0.011, 8.732, 22.573], [0.211, 9.811, 12.099], [5.211, 10.482, 20.622], [2.743, 9.032, 17.682], [1.207, 5.158, 18.918], [5.75, 7.171, 18.474], [-0.035, 3.481, 20.615], [5.259, 1.731, 22.578], [2.493, 3.482, 20.814], [8.071, 8.734, 22.632], [3.965, 3.48, 22.205], [7.364, 7.193, 17.084], [6.628, 1.733, 21.107], [2.818, 1.732, 22.628], [8.29, 5.622, 14.875], [6.38, 1.463, 18.852], [6.63, 5.232, 21.105], [5.425, 4.537, 10.817], [6.418, 6.375, 15.491], [-0.18, 10.417, 18.474], [-0.038, 10.48, 20.616], [3.704, 0.567, 17.993], [-0.037, 6.982, 20.616], [8.072, 5.234, 22.63], [7.96, 9.111, 16.555], [6.626, 8.733, 21.108], [1.38, 5.23, 21.1], [8.486, 3.126, 18.006], [0.113, 6.914, 18.323], [7.1, 1.76, 16.951], [6.606, 5.285, 18.995], [3.962, 10.481, 22.206], [1.15, 8.862, 19.023], [3.754, 6.009, 12.332], [1.974, 7.154, 17.44], [8.07, 3.727, 14.124], [1.379, 1.732, 21.099], [9.216, 6.982, 22.202], [7.707, 0.661, 11.926], [5.26, 5.231, 22.575], [6.248, 10.349, 16.356], [3.963, 6.98, 22.205], [5.214, 3.481, 20.621], [2.212, 5.304, 16.547], [1.449, 3.259, 17.015], [4.275, 8.621, 18.74], [2.818, 8.732, 22.627], [1.354, 9.249, 14.633], [0.01, 1.732, 22.57], [9.128, 5.405, 18.438], [0.674, 1.704, 18.969], [5.236, 2.383, 16.264], [0.045, 3.556, 18.455], [2.49, 10.482, 20.815], [7.739, 10.483, 20.818], [5.258, 8.732, 22.58], [3.616, 5.175, 13.966], [10.072, 3.994, 14.314], [3.006, 0.998, 15.235], [2.671, 8.109, 14.686], [5.225, 3.986, 16.232], [5.282, 4.794, 14.727], [5.333, 10.398, 18.746], [10.194, 9.911, 13.794], [6.829, 4.408, 16.677], [8.664, 0.395, 17.445], [9.805, 5.313, 15.208], [7.878, 2.132, 15.148], [4.906, 6.618, 16.823], [4.084, 5.181, 10.918], [2.458, 3.907, 14.692], [7.431, 3.75, 12.327], [1.059, 2.935, 13.932], [1.24, 10.502, 16.922]]}, "run_times": ["melt and quench of 2 cells with the learned potential PET-MAD, 64 runs (162 atoms): 2,162 to 5,181 s each on 4 vCPUs (AMD EPYC, Intel Xeon).", "r²SCAN relaxation, 127 runs (162 atoms): 99 to 544 s each on 16 vCPUs (AMD EPYC, Intel Xeon).", "HSE06 single point, 4 runs (162 atoms): 390 to 727 s each on 16 vCPUs (AMD EPYC, Intel Xeon)."]}